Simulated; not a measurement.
{"formula": "K3Cr2P3S12", "space_group": "P2_1/c", "property": "relaxed structure and ground state", "method": {"name": "PBE+D3", "program": "dft", "in_general": "The crystal is relaxed with density functional theory in a plane-wave PAW code, using PBE+D3, with spin. That is PBE, a GGA functional, with the D3(BJ) correction for dispersion forces. DFT starts from a learned potential's guess (PET-MAD or PET-OMat) where that lies near the starting structure, and from the starting structure too where the guess goes far. A few collinear magnetic orders are tried wherever a moment survives, and the relaxation keeps the starting symmetry unless such an order lowers it. All this is at 0 K, for perfectly ordered crystals, without zero-point energy, spin–orbit coupling or a Hubbard U."}, "caution": "Some of these results are doubtful; see the notes after them.", "structure": {"cell": {"a": 9.606, "b": 11.859, "c": 19.077, "beta": 113.09}, "sites": [["K", "4e", 0.1942, 0.1377, 0.1974], ["K", "4e", 0.286, 0.0803, 0.5498], ["K", "4e", 0.3027, 0.0724, 0.8901], ["Cr", "4e", 0.2359, 0.7229, 0.786], ["Cr", "4e", 0.2228, 0.7184, 0.6011], ["P", "4e", 0.0335, 0.1788, 0.3542], ["P", "4e", 0.2444, 0.7492, 0.4458], ["P", "4e", 0.4861, 0.6185, 0.742], ["S", "4e", 0.0558, 0.6537, 0.663], ["S", "4e", 0.0544, 0.6239, 0.0694], ["S", "4e", 0.0819, 0.6122, 0.2522], ["S", "4e", 0.1118, 0.6442, 0.8621], ["S", "4e", 0.1163, 0.6323, 0.4752], ["S", "4e", 0.2571, 0.1695, 0.3892], ["S", "4e", 0.29, 0.1066, 0.7166], ["S", "4e", 0.3916, 0.6838, 0.4015], ["S", "4e", 0.3771, 0.5523, 0.6338], ["S", "4e", 0.371, 0.6793, 0.049], ["S", "4e", 0.3988, 0.7141, 0.2243], ["S", "4e", 0.388, 0.556, 0.8126]], "relaxed_in": "PBE+D3", "starting_structure": "a measured one from the Crystallography Open Database", "before_relaxation": {"space_group": "P2_1/c", "cell": {"a": 9.733, "b": 12.061, "c": 19.311, "beta": 112.65}, "sites": [["K", "4e", 0.2, 0.1284, 0.203], ["K", "4e", 0.279, 0.0841, 0.551], ["K", "4e", 0.29, 0.1001, 0.886], ["Cr", "4e", 0.218, 0.7272, 0.781], ["Cr", "4e", 0.2227, 0.7207, 0.6046], ["P", "4e", 0.027, 0.1618, 0.354], ["P", "4e", 0.244, 0.7408, 0.462], ["P", "4e", 0.487, 0.6349, 0.746], ["S", "4e", 0.064, 0.6675, 0.665], ["S", "4e", 0.071, 0.628, 0.067], ["S", "4e", 0.091, 0.607, 0.253], ["S", "4e", 0.103, 0.668, 0.876], ["S", "4e", 0.115, 0.609, 0.474], ["S", "4e", 0.247, 0.1703, 0.387], ["S", "4e", 0.286, 0.123, 0.722], ["S", "4e", 0.358, 0.684, 0.399], ["S", "4e", 0.381, 0.56, 0.64], ["S", "4e", 0.383, 0.679, 0.062], ["S", "4e", 0.395, 0.703, 0.233], ["S", "4e", 0.411, 0.582, 0.832]]}}, "values": {"volume_Å3_per_atom": 24.99, "density_g_per_cm3": 2.32, "formation_energy_eV_per_atom": -0.739, "band_gap_eV": 1.66, "least_direct_gap_eV": 1.66, "magnetic_order": "antiferromagnetic", "net_spin_moment_μB_per_formula_unit": 0.0, "largest_atomic_spin_moment_μB": 2.55}, "measured": ["Measured at an unlisted temperature: a = 9.733 Å, b = 12.061 Å, c = 19.311 Å and β = 112.65° (Coste et al., Journal of Solid State Chemistry 162, 195, 2001; COD 1525826). The relaxed volume is 4.4% smaller. In the measured cell, the relaxed fractional coordinates put the farthest atom 0.47 Å from its measured place. One Cr atom's nearest P in the measured crystal lies at 2.85 Å, and in the relaxed one those two lie 3.07 Å apart. Either the calculation or the measurement may be at fault, since published coordinates are often much less sure than the cell."], "notes_on_the_results": {"notes": ["Relaxed K₃Cr₂P₃S₁₂: space group P2_1/c, 80 atoms in the primitive cell, 24.99 Å³ per atom, 2.32 g/cm³", "Neighbours: K1 has 9 S at 3.15 to 3.74 Å. K2 has 6 S at 3.15 to 3.41 Å [1 more S at 4.00 Å]. K3 has 7 S at 3.09 to 3.74 Å [2 more S at 4.12 Å]. Cr1 and Cr2 have 6 S at 2.37 to 2.46 Å [CrS₆ octahedron, angles 82 to 104°]. P1, P2 and P3 have 4 S at 1.98 to 2.14 Å. S1 has 1 P at 2.14 Å, 2 Cr at 2.45 and 2.46 Å and 2 K at 3.33 and 3.67 Å. S2, S3, S5 and S9 have 1 P at 2.05 to 2.07 Å, 1 Cr at 2.38 to 2.44 Å (P–S–Cr 86 to 90°) and 2 K at 3.17 to 3.74 Å. S4 has 1 P at 2.04 Å, 1 Cr at 2.40 Å (P–S–Cr 86°) and 1 K at 3.74 Å. S6 and S7 have 1 P at 1.98 to 1.99 Å and 3 K at 3.09 to 3.49 Å. S8 and S10 have 1 P at 2.05 to 2.06 Å, 1 Cr at 2.37 to 2.39 Å (P–S–Cr 86 to 88°) and 1 K at 3.14 to 3.19 Å. S11 has 1 P at 2.13 Å, 2 Cr at 2.42 and 2.43 Å and 1 K at 3.71 Å. S12 has 1 P at 2.06 Å, 1 Cr at 2.39 Å (P–S–Cr 88°) and 2 K at 3.21 and 3.22 Å. The shortest Cr–Cr distance is 3.48 Å and K–P 3.74 Å.", "DFT ends in this structure both from the starting structure and from a learned potential's guess.", "Formation energy: −0.739 eV per atom, from bcc K (space group Im-3m), antiferromagnetic bcc Cr (space group Im-3m), black P (space group Cmce; measured enthalpies usually start from red P or else from white P, which lies higher) and orthorhombic S₈ (space group Fddd).", "Magnetism: antiferromagnetic, with no net moment. Spins are opposed in all of the Cr1–Cr2 pairs at 3.48 Å. The spins form (001) layers 1.3 to 3.5 Å apart, two up and two down. The moments within atomic spheres, whose radii are about 0.4 of each atom's shortest bond and so grow with it, are Cr1 ±2.55, Cr2 ±2.54 μB.", "This is the lowest state found from 45 collinear starts. On the structure relaxed from parallel spins, rougher runs with fewer k-points give the states these energies in meV per Cr, by the share of pairs that are opposed: none of Cr1–Cr2 at 3.56 Å, all at 6.09 Å and none of Cr2–Cr2 at 6.82 Å, −7.6; none of Cr1–Cr2 at 3.56 Å, all at 6.09 Å and all of Cr2–Cr2 at 6.82 Å, −7.5; half of Cr1–Cr2 at 3.56 Å, −5.5; this order (all of Cr1–Cr2 at 3.56 Å), −3.7; parallel, 0. With each relaxed and with the full k-points, this state lies 8.2 meV per Cr below parallel spins. The order that is lowest in the list has no final run to set against this one, so the pattern of the opposed spins is in doubt. The list leaves out further states, from −4.8 up.", "Band gap (PBE+D3): 1.66 eV, direct, at the zone-boundary point k = (0.5, 0.5, 0). The valence bands are as high at the zone-boundary point k = (0.5, 0, 0), to within 0.01 eV. Here k is in the reciprocal axes of the conventional cell."], "on_the_method": {"caveats": ["The order that is lowest in the list has no final run to set against this one, so the pattern of the opposed spins is in doubt."]}}, "run_times": {"this_calculation": ["The learned potential PET-OMat, first guess at the structure, which DFT may not use (80 atoms): 22 s on 4 vCPUs (AMD EPYC).", "PBE+D3 single point, 51 runs (spin-polarised): from 14 s (80 atoms, 4 k-points, light settings) to 2.2 min (80 atoms, 24 k-points) on 16 vCPUs (AMD EPYC), summing to 25 min.", "PBE+D3 single point (80 atoms, 4 k-points, light settings): 35 s on 4 vCPUs (Intel Xeon).", "PBE+D3 relaxation, 6 runs (80 atoms, spin-polarised): from 25 s (6 k-points, 2 steps) to 75 s (6 k-points, 9 steps) on 16 vCPUs (AMD EPYC), summing to 6.0 min.", "PBE+D3 single point with band energies, 2 runs (80 atoms, 24 k-points, spin-polarised): 3.7 min (bands at 37 k-points) and 5.5 min (bands at 60 k-points) on 16 vCPUs (AMD EPYC).", "s-dftd3, D3 dispersion energies at several volumes (80 atoms): 2 s on 4 vCPUs (AMD EPYC).", "Together these used 11 vCPU-hours."]}}